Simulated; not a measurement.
{"material": "amorphous SiO₂/largely crystalline HfO₂ with an oxide layer of 75% Sn and 25% Nd", "family": "dipole layers between amorphous silica and largely crystalline hafnia", "design": {"dopant": "Sn", "codopant": "Nd", "share": 25}, "added_cations_1e14_per_cm2": {"Nd": 1.81, "Sn": 5.44}, "method": "Learned potentials made this structure. NEP89 quenched the two films, and PET-MAD relaxed them, and then, with every mass set to 25 u, melted the middle of the stack at 5000 K, held it at 3200 K for 4.5 ps, cooled it to 1400 K in 9 ps and then to 100 K, and relaxed it. r²SCAN in our DFT code at 500 eV (PAW, Γ point, dipole correction) then relaxed it for up to 12 steps, towards 0.12 eV/Å. Atoms tagged 0 stayed where the potentials put them, and those tagged 2 moved as one body. The undoped stacks' and crystalline oxides' values were calculated beforehand in our DFT code, with the same PAW files. A threshold shift is the vacuum step of a blank, which is the same stack with a layer of HfO₂, less this stack's. The learned potential is poor for open 4f shells, so it melted La in place of Nd, and only the DFT relaxation tells the two apart. There Nd is trivalent, with its 4f electrons held in the core, so their levels are left out of the gap.", "check_against_measurements": "This method missed its check: for six elements, differences between mean shifts were 0.32 V off, where 0.25 was allowed and predicting no change gives 0.44. That supports a large change's direction, and not its size. The other quantities are unchecked. No measured shift was compared for Nd. No measured shift was compared for Sn.", "limits": "There is no silicon channel, gate metal or fixed charge, and the layer was put at the interface by hand. The potentials have no explicit long-range electrostatics. PET-MAD's energies favour large dipoles more than r²SCAN's do, so it probably exaggerates differences between layers. The slab's free faces can set its gap. The melt's height is fixed by an assumed volume for each oxide, which the added thickness mostly repeats.", "note": "This is one small glass. Its step scatters from glass to glass by 0.6 to 1.2 V, depending on the layer, so only the mean of many is a prediction. A state's shares are as our DFT code divides it among the atoms, and another division would give other shares.", "caution": "Some of these results are doubtful; see the notes after them.", "zero_of_the_shifts": "The blank only adds HfO₂ to HfO₂, which should shift nothing, yet its vacuum step lies 0.26 ± 0.05 V from that of the stack with no layer, for an unknown cause. So the zero of these shifts is unsure by about that much, and those from the blank were mostly more negative than the measured ones. This layer's mean shift is negative from the blank and positive from the stack with no layer, so the calculation doesn't show which way it moves a threshold.", "threshold_shift_of_all_cells_V": {"mean": -0.174, "standard_error": 0.07, "cells": 122, "mean_from_the_stack_with_no_layer": 0.072}, "r2SCAN": {"vacuum_step_hafnia_less_silica_eV": -1.692, "slab_gap_eV": 3.29, "highest_filled_state_shares": {"O": 0.95, "Si": 0.0, "Hf": 0.02, "Sn": 0.01, "Nd": 0.01}, "lowest_empty_state_shares": {"O": 0.56, "Si": 0.07, "Hf": 0.03, "Sn": 0.33, "Nd": 0.01}, "threshold_shift_V": -0.693, "largest_force_left_eV_per_angstrom": 0.288, "dopants": {"Nd": {"effective_coordination_number": 4.73, "oxygen_bond_angstrom": 2.363, "share_of_its_oxygens_on_Si": 0.4, "share_of_its_oxygens_on_Hf": 0.6}, "Sn": {"effective_coordination_number": 5.46, "oxygen_bond_angstrom": 2.066, "share_of_its_oxygens_on_Si": 0.36, "share_of_its_oxygens_on_Hf": 0.68}}, "Si_O_Si_bridges": 42, "oxygens_on_one_Si": 12, "O_O_bonds": 0}, "structure_from_the_learned_potentials": {"cell_angstrom": [10.5, 10.5, 29.0], "elements": "O Si Si Si O O O Si O O O Si Si O Si O Si Si Si O Si O O Si O O O Si Si O O O O O Si O O Si O O Si O O O O Si O O Si O O O O Si O Si O O O Si Si O O Si O O O O O O O O Hf O O Hf O O O O Hf O O Hf Hf O Hf O O O Hf O Hf O O O O O Hf O Hf O O O Hf O O Hf O O Hf Hf O O Hf O O O O Hf Hf O O O O Hf O Hf O O Hf O O O Hf O O O Hf O Hf O O Hf O O Sn O O O Sn O Sn Sn Sn O O Nd O O O Nd O Sn O O O", "tags": "11100011111001000110111001011001110001011000001100101011000001110010000121212211121221122211111221212111221211112122221122111122221211222222112111111111111111111111111", "positions_angstrom": [[0.932, 6.518, 14.136], [1.104, 6.274, 12.501], [6.376, 7.312, 9.143], [1.159, 3.825, 5.895], [6.919, 7.622, 5.911], [6.469, 1.469, 6.132], [10.182, 3.982, 9.735], [9.467, 2.687, 10.366], [6.757, 6.018, 10.094], [7.81, 0.332, 11.198], [5.662, 2.271, 11.548], [8.874, 3.632, 6.221], [10.361, 4.846, 8.396], [10.02, 10.37, 18.206], [3.841, 4.795, 5.699], [1.033, 4.197, 7.482], [7.846, 0.888, 6.81], [7.216, 1.054, 9.876], [4.694, 9.964, 9.835], [4.77, 3.497, 5.3], [5.967, 10.06, 14.397], [9.951, 1.26, 9.821], [9.593, 9.159, 12.064], [8.081, 8.376, 6.795], [1.217, 0.791, 8.132], [10.481, 3.957, 14.16], [1.856, 8.238, 7.313], [0.737, 5.152, 15.013], [0.443, 0.025, 9.328], [8.982, 2.022, 6.514], [10.392, 9.069, 8.764], [1.344, 9.951, 13.34], [5.46, 8.488, 9.91], [4.039, 0.081, 11.213], [2.26, 1.358, 7.029], [3.602, 4.779, 7.298], [3.718, 9.927, 8.522], [8.402, 10.141, 12.582], [2.317, 4.683, 5.107], [7.782, 2.702, 10.07], [9.51, 4.242, 12.843], [7.567, 8.204, 8.354], [1.594, 2.268, 5.88], [10.159, 4.002, 5.269], [4.715, 6.122, 5.377], [6.066, 3.047, 6.183], [2.359, 5.283, 12.288], [5.711, 0.676, 9.51], [0.318, 7.854, 7.788], [0.245, 6.421, 8.562], [1.187, 10.113, 10.701], [8.157, 9.908, 6.254], [5.521, 4.854, 12.452], [4.162, 3.597, 8.24], [7.122, 9.482, 13.339], [4.488, 1.353, 12.226], [7.372, 3.883, 5.659], [3.384, 2.216, 7.842], [7.768, 0.681, 8.395], [3.17, 9.232, 7.146], [5.41, 7.195, 6.387], [4.279, 4.008, 9.779], [4.751, 3.46, 14.863], [0.741, 9.245, 12.031], [5.585, 6.609, 7.902], [2.811, 0.039, 6.253], [9.743, 2.869, 11.952], [9.612, 7.793, 6.667], [8.996, 4.578, 7.543], [4.389, 8.449, 6.455], [5.712, 3.369, 7.755], [3.249, 2.37, 12.717], [4.298, 0.02, 23.465], [9.756, 1.716, 19.827], [5.771, 0.021, 22.08], [3.292, 0.07, 19.75], [3.006, 8.777, 23.837], [8.291, 7.019, 21.885], [10.165, 1.358, 16.162], [7.19, 8.74, 20.23], [6.578, 5.344, 14.378], [8.294, 3.52, 21.887], [4.732, 3.134, 18.037], [4.299, 3.52, 23.467], [6.883, 5.273, 22.371], [2.152, 1.979, 16.334], [3.333, 3.51, 19.777], [5.766, 7.021, 22.077], [0.2, 1.77, 23.888], [0.199, 8.771, 23.89], [8.683, 3.452, 19.734], [7.086, 5.25, 16.38], [0.661, 5.28, 18.528], [7.26, 1.675, 20.292], [1.907, 5.307, 20.22], [3.045, 0.021, 21.879], [5.446, 8.769, 23.893], [1.907, 8.736, 20.259], [9.55, 3.52, 23.468], [4.402, 8.811, 20.068], [1.632, 5.275, 22.366], [9.726, 8.73, 20.121], [4.343, 5.321, 16.897], [4.473, 1.785, 20.131], [1.636, 1.772, 22.364], [0.515, 7.024, 22.075], [4.846, 7.357, 18.078], [6.886, 1.77, 22.373], [4.792, 0.072, 18.229], [2.259, 4.611, 15.161], [3.388, 7.028, 19.727], [8.526, 6.983, 19.804], [5.77, 3.521, 22.08], [4.458, 5.257, 19.715], [1.635, 8.773, 22.363], [0.52, 0.022, 22.074], [0.197, 5.272, 23.89], [5.444, 5.272, 23.893], [7.981, 4.352, 13.231], [0.683, 1.615, 18.048], [9.548, 7.021, 23.467], [8.297, 0.014, 21.887], [9.949, 7.042, 18.23], [7.377, 7.226, 18.048], [10.181, 3.504, 18.218], [8.686, 0.008, 19.807], [3.043, 3.523, 21.883], [9.553, 0.018, 23.466], [8.257, 5.273, 23.841], [8.26, 1.773, 23.842], [8.606, 6.841, 16.374], [3.003, 5.277, 23.837], [5.155, 8.917, 15.176], [9.135, 0.564, 13.741], [6.884, 8.771, 22.37], [3.039, 7.03, 21.881], [0.518, 3.523, 22.075], [3.007, 1.774, 23.836], [4.296, 7.022, 23.466], [5.447, 1.77, 23.893], [0.673, 8.74, 18.68], [1.982, 10.33, 18.21], [8.257, 8.77, 23.843], [5.947, 5.206, 18.144], [7.145, 5.396, 20.08], [1.936, 1.83, 19.973], [3.769, 4.388, 13.363], [9.117, 8.73, 16.116], [9.708, 5.254, 19.985], [10.202, 5.516, 12.099], [5.996, 1.679, 18.698], [1.259, 7.708, 11.8], [5.954, 8.917, 18.638], [6.021, 4.148, 10.714], [3.49, 3.514, 16.455], [5.003, 0.572, 13.56], [6.807, 0.451, 15.513], [1.124, 1.506, 14.211], [2.221, 3.922, 18.097], [7.188, 3.374, 18.373], [2.029, 7.097, 18.163], [3.705, 7.347, 15.901], [10.402, 5.562, 16.32], [8.716, 0.099, 15.743], [7.332, 0.02, 18.231], [4.668, 6.118, 14.307], [7.851, 6.797, 14.546]]}, "structure_after_r2SCAN": {"cell_angstrom": [10.5, 10.5, 29.0], "elements": "O Si Si Si O O O Si O O O Si Si O Si O Si Si Si O Si O O Si O O O Si Si O O O O O Si O O Si O O Si O O O O Si O O Si O O O O Si O Si O O O Si Si O O Si O O O O O O O O Hf O O Hf O O O O Hf O O Hf Hf O Hf O O O Hf O Hf O O O O O Hf O Hf O O O Hf O O Hf O O Hf Hf O O Hf O O O O Hf Hf O O O O Hf O Hf O O Hf O O O Hf O O O Hf O Hf O O Hf O O Sn O O O Sn O Sn Sn Sn O O Nd O O O Nd O Sn O O O", "tags": "11100011111001000110111001011001110001011000001100101011000001110010000121212211121221122211111221212111221211112122221122111122221211222222112111111111111111111111111", "positions_angstrom": [[0.717, 6.582, 13.792], [0.823, 6.347, 12.16], [6.375, 7.324, 9.143], [1.159, 3.825, 5.895], [6.919, 7.622, 5.911], [6.469, 1.469, 6.132], [10.185, 3.957, 9.705], [9.395, 2.684, 10.27], [6.771, 6.045, 10.082], [7.725, 0.384, 11.161], [5.556, 2.344, 11.668], [8.874, 3.632, 6.221], [10.361, 4.846, 8.396], [9.812, 10.532, 17.65], [3.841, 4.795, 5.699], [1.033, 4.197, 7.482], [7.846, 0.888, 6.81], [7.166, 1.079, 9.83], [4.691, 9.992, 9.823], [4.77, 3.497, 5.3], [5.867, 10.293, 14.406], [9.875, 1.269, 9.738], [9.433, 9.204, 12.053], [8.081, 8.376, 6.795], [1.217, 0.791, 8.132], [9.854, 4.212, 13.968], [1.856, 8.238, 7.313], [0.423, 5.242, 14.653], [0.399, 0.046, 9.297], [8.982, 2.022, 6.514], [10.392, 9.069, 8.764], [1.185, 9.995, 13.305], [5.485, 8.538, 9.896], [4.004, 0.094, 11.188], [2.26, 1.358, 7.029], [3.602, 4.779, 7.298], [3.718, 9.927, 8.522], [8.264, 10.221, 12.569], [2.317, 4.683, 5.107], [7.715, 2.716, 9.996], [9.146, 4.386, 12.502], [7.567, 8.204, 8.354], [1.594, 2.268, 5.88], [10.159, 4.002, 5.269], [4.715, 6.122, 5.377], [6.066, 3.047, 6.183], [2.007, 5.287, 11.876], [5.649, 0.759, 9.493], [0.318, 7.854, 7.788], [0.245, 6.421, 8.562], [1.078, 10.238, 10.723], [8.157, 9.908, 6.254], [5.092, 5.096, 12.159], [4.162, 3.597, 8.24], [6.931, 9.636, 13.31], [4.349, 1.391, 12.199], [7.372, 3.883, 5.659], [3.384, 2.216, 7.842], [7.768, 0.681, 8.395], [3.17, 9.232, 7.146], [5.41, 7.195, 6.387], [4.326, 3.979, 9.781], [4.553, 3.753, 14.491], [0.575, 9.314, 11.988], [5.585, 6.609, 7.902], [2.811, 0.039, 6.253], [9.616, 2.921, 11.861], [9.612, 7.793, 6.667], [8.996, 4.578, 7.543], [4.389, 8.449, 6.455], [5.712, 3.369, 7.755], [3.02, 2.383, 12.539], [4.122, 0.225, 22.984], [9.576, 1.909, 19.344], [5.595, 0.226, 21.599], [3.151, 0.236, 19.304], [2.83, 8.982, 23.356], [8.115, 7.224, 21.404], [9.963, 1.737, 15.853], [6.978, 9.011, 19.719], [6.182, 5.518, 13.99], [8.118, 3.725, 21.406], [4.538, 3.322, 17.549], [4.122, 3.725, 22.986], [6.707, 5.478, 21.89], [2.006, 2.039, 15.901], [3.12, 3.641, 19.337], [5.59, 7.226, 21.597], [0.023, 1.975, 23.407], [0.023, 8.976, 23.409], [8.48, 3.655, 19.258], [6.683, 5.615, 16.019], [0.419, 5.473, 18.106], [7.07, 1.867, 19.802], [1.711, 5.531, 19.724], [2.869, 0.226, 21.398], [5.27, 8.974, 23.412], [1.751, 8.915, 19.795], [9.374, 3.725, 22.987], [4.237, 8.984, 19.488], [1.456, 5.48, 21.885], [9.567, 8.965, 19.671], [3.85, 5.476, 16.554], [4.31, 1.976, 19.626], [1.46, 1.977, 21.883], [0.338, 7.228, 21.594], [4.763, 7.38, 17.708], [6.71, 1.975, 21.892], [4.675, 0.263, 17.774], [1.856, 4.453, 14.616], [3.222, 7.199, 19.265], [8.322, 7.251, 19.308], [5.594, 3.726, 21.6], [4.234, 5.376, 19.342], [1.459, 8.978, 21.882], [0.344, 0.227, 21.593], [0.021, 5.477, 23.409], [5.268, 5.477, 23.412], [7.527, 4.436, 12.486], [0.561, 1.897, 17.602], [9.372, 7.226, 22.986], [8.12, 0.219, 21.406], [9.796, 7.257, 17.819], [7.334, 7.754, 17.518], [9.926, 3.736, 17.794], [8.515, 0.212, 19.347], [2.867, 3.728, 21.402], [9.377, 0.223, 22.986], [8.081, 5.478, 23.36], [8.083, 1.978, 23.361], [8.407, 7.078, 15.871], [2.827, 5.482, 23.356], [5.291, 9.166, 15.447], [9.007, 0.699, 13.648], [6.708, 8.976, 21.89], [2.863, 7.235, 21.4], [0.342, 3.728, 21.594], [2.831, 1.978, 23.355], [4.119, 7.228, 22.985], [5.271, 1.975, 23.412], [0.512, 8.947, 18.226], [1.796, 10.572, 17.818], [8.081, 8.975, 23.362], [5.624, 5.273, 17.73], [6.929, 5.654, 19.485], [1.755, 2.009, 19.628], [3.42, 4.426, 12.948], [8.954, 8.915, 15.545], [9.478, 5.476, 19.544], [9.879, 5.65, 11.789], [5.844, 1.864, 18.179], [1.07, 7.806, 11.567], [5.814, 9.083, 17.993], [6.088, 4.175, 10.751], [3.21, 3.645, 16.015], [4.716, 0.599, 13.595], [6.72, 0.894, 15.255], [0.794, 1.631, 13.888], [1.902, 3.892, 17.683], [6.985, 3.553, 17.878], [1.905, 7.372, 17.656], [3.554, 7.564, 15.668], [10.244, 5.761, 16.0], [8.563, 0.338, 15.748], [7.265, 0.303, 17.68], [4.407, 6.415, 14.023], [7.729, 6.747, 14.05]]}, "notes_on_the_results": {"known_limit": "Where our DFT code holds a lanthanide's 4f shell in the core, it uses pslibrary's PAW files with an added f projector. That projector was set by agreement with VASP, so a repeat in VASP isn't wholly independent. "}, "run_times": ["melt and quench of 2 cells with the learned potential PET-MAD, 64 runs (167 atoms): 2,183 to 5,127 s each on 4 vCPUs (AMD EPYC, Intel Xeon).", "r²SCAN relaxation in our DFT code, 128 runs (167 atoms): 126 to 1,354 s each on 16 vCPUs (AMD EPYC, Intel Xeon).", "HSE06 single point in our DFT code, 3 runs (167 atoms): 932 to 1,155 s each on 16 vCPUs (Intel Xeon)."]}